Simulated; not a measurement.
{"formula": "Rb(O2)4F6", "space_group": "P-1", "property": "relaxed structure and formation energy", "method": {"name": "r²SCAN+rVV10", "program": "dft", "known_error": "On layered crystals in our tests, it missed measured formation enthalpies by 0.08 eV per atom and volumes by 1.9% on average; but in 131 F-rich crystals, r²SCAN+rVV10, mostly without a U, made every volume smaller than the measured one, by 6% on average. Its competing phases and elements may have used any of our builds. Put on one zero, their energies agreed within 0.13 meV per atom in nine of ten, but about one magnetic run in fifty ended in another state."}, "notes": ["The hull is built from a list of measured and predicted phases of these elements, in the same method. Most of those were relaxed by a learned potential and then loosely by DFT, which in a few left the potential's cell as it was.", "A label such as O1 counts that element's sites, in the structure's order.", "The formation energy is relative to bcc Rb, O₂ molecules and F₂ molecules.", "Our list of phases has no other structure of this formula, so none was compared.", "Its gap is called direct or indirect in the zone of the magnetic cell, which is twice as large as the crystal's primitive cell and folds its bands.", "Where the moments lie on non-metals, the gap in r²SCAN+rVV10 can be far narrower than a hybrid functional's.", "r²SCAN+rVV10 can choose the wrong magnetic order, or give one to a crystal that really has none."], "values": {"formation_energy_eV_per_atom": -0.481, "energy_above_hull_meV_per_atom": 22, "cohesive_energy_eV_per_atom": 2.41, "band_gap_eV": 1.79, "gap_is_direct": false, "least_direct_gap_eV": 1.8, "density_g_per_cm3": 2.56, "volume_Å3_per_atom": 14.17, "magnetic_order": "antiferromagnetic", "kind_of_order_is_decided_in_this_method": true, "net_moment_μB_per_formula_unit": 0.0, "dimensions_of_bonding": 2, "is_polar": false, "nearest_neighbours_Å": {"O–O": 1.17, "O–F": 1.73, "F–F": 1.93, "Rb–F": 2.89}, "neighbours": {"Rb": "10 F at 2.89 to 3.08 Å and 2 O at 2.97 Å [2 more O at 3.43 Å]", "O1": "1 O at 1.17 Å and 1 F at 1.73 Å (O–O–F 112°)", "O2 and O3": "1 O at 1.17 Å", "O4": "1 O at 1.17 Å, 1 F at 1.75 Å (O–O–F 112°) and 1 Rb at 2.97 Å", "F1": "1 O at 1.73 Å and 1 Rb at 3.08 Å", "F2": "1 F at 1.93 Å and 2 Rb at 2.89 and 2.91 Å", "F3": "1 O at 1.75 Å and 2 Rb at 2.93 and 3.00 Å"}, "lowest_mixture_of_other_formulas": [{"formula": "OF", "space_group": "C2", "share_of_atoms": 0.4, "formation_energy_eV_per_atom": -0.121, "structure_is_from": "Alexandria"}, {"formula": "O2", "space_group": "C2/m", "share_of_atoms": 0.333, "formation_energy_eV_per_atom": -0.068, "structure_is_from": "the Materials Project"}, {"formula": "RbF3", "space_group": "R-3m", "share_of_atoms": 0.267, "formation_energy_eV_per_atom": -1.616, "structure_is_from": "our own calculations"}], "energy_above_that_mixture_meV_per_atom": 22}, "structure": {"cell": {"a": 5.139, "b": 5.466, "c": 7.891, "alpha": 80.43, "beta": 76.89, "gamma": 84.73}, "sites": [["Rb", "1a", 0, 0, 0], ["O", "2i", 0.0002, 0.746, 0.5779], ["O", "2i", 0.2325, 0.759, 0.5445], ["O", "2i", 0.4583, 0.5186, 0.2485], ["O", "2i", 0.4602, 0.3207, 0.863], ["F", "2i", 0.1235, 0.2404, 0.6105], ["F", "2i", 0.0794, 0.4663, 0.102], ["F", "2i", 0.4281, 0.9726, 0.1941]], "relaxed_in": "r²SCAN+rVV10", "before_relaxation": {"source": "a calculated one from the Alexandria database", "space_group": "P-1", "cell": {"a": 5.696, "b": 5.717, "c": 7.525, "alpha": 79.04, "beta": 83.18, "gamma": 89.02}, "sites": [["Rb", "1a", 0, 0, 0], ["O", "2i", 0.0281, 0.7219, 0.5911], ["O", "2i", 0.2397, 0.7417, 0.5648], ["O", "2i", 0.4071, 0.5223, 0.2239], ["O", "2i", 0.4629, 0.3146, 0.8497], ["F", "2i", 0.104, 0.2181, 0.6078], ["F", "2i", 0.1401, 0.4959, 0.0728], ["F", "2i", 0.4385, 0.9524, 0.2036]]}}, "notes_on_the_results": {"notes": ["DFT reaches this structure both by itself and after a learned potential has taken the relaxation's first steps. No distortion of lower symmetry was looked for, except any that an order of spins or orbitals brings, so the crystal may be unstable against one.", "The strongest bonds, judged by their lengths, form layers, and the shortest contact between those is O–F at 2.56 Å."]}, "run_times": {"relaxation_and_ground_state": ["The learned potential PET-MAD, first guess at the structure, which DFT may not use (15 atoms): 14 s on 4 vCPUs (Intel Xeon).", "r²SCAN+rVV10 single point, 52 runs (spin-polarised): from 7 s (15 atoms, 60 k-points, light settings) to 28 s (15 atoms, 144 k-points, light settings) on 16 vCPUs (Intel Xeon), summing to 11 min.", "r²SCAN+rVV10 single point (15 atoms, 60 k-points, light settings): 9 s on 4 vCPUs (Intel Xeon).", "r²SCAN+rVV10 relaxation, 10 runs (spin-polarised): from 7 s (15 atoms, 32 k-points, 2 steps) to 3.7 min (30 atoms, 105 k-points, 11 steps) on 16 vCPUs (Intel Xeon), summing to 8.1 min.", "r²SCAN+rVV10 single point, 17 runs (15 atoms, spin-polarised, light settings): from 14 s (60 k-points) to 82 s (120 k-points) on 16 vCPUs (Intel Xeon), summing to 9.3 min.", "r²SCAN+rVV10 single point with band energies, 2 runs (30 atoms, 105 k-points, spin-polarised): 46 s (bands at 30 k-points) and 72 s (bands at 115 k-points) on 16 vCPUs (Intel Xeon).", "Together these used 8.1 vCPU-hours."]}}